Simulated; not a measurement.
{"formula": "TiMn2Pt3", "space_group": "Cmmm", "property": "relaxed structure and formation energy", "method": {"name": "r²SCAN", "program": "our DFT code", "known_error": "On magnetic metals in our tests, it missed measured formation enthalpies by 0.08 eV per atom and volumes by 2% on average. Its competing phases and elements may have used any of our builds. Put on one zero, their energies agreed within 0.13 meV per atom in nine of ten, but about one magnetic run in fifty ended in another state."}, "notes": ["A learned potential took the relaxation's first steps, and DFT finished it. No distortion of lower symmetry was looked for, except any that an order of spins or orbitals brings, so the crystal may be unstable against one.", "The values with spin–orbit coupling rest on a further run, with no atom moved and the spins started along c. All the others leave it out. In our tests on six compounds, our DFT code and VASP differed by 0.01 eV per atom on average in the coupling's effect on the formation energy.", "The hull is built from a list of measured and predicted phases of these elements, in the same method. Most of those were relaxed by a learned potential and then loosely by DFT, which in a few left the potential's cell as it was.", "In our tests the cohesive energies of 22 transition metals missed by 0.4 eV per atom on average, and a compound carries its elements' errors in proportion.", "The states at the Fermi level are averaged over about 0.1 eV.", "A label such as Mn1 counts that element's sites, in the structure's order.", "The formation energy is relative to ω-Ti (lower in r²SCAN than its usual form), antiferromagnetic δ-Mn (lower in r²SCAN than its usual form) and fcc Pt.", "Our list of phases has no other structure of this formula, so none was compared.", "A non-collinear magnetic order, of which none was calculated, may be lower.", "r²SCAN can give a metal moments that are too large, or that the real one lacks, and can choose the wrong order.", "r²SCAN's large moments on Mn made several metals' volumes over 5% too large in our tests."], "values": {"formation_energy_eV_per_atom": -0.822, "energy_above_hull_meV_per_atom": 20, "cohesive_energy_eV_per_atom": 5.52, "band_gap_eV": 0.0, "states_at_fermi_level_per_eV_per_atom": 0.47, "unenhanced_sommerfeld_coefficient_mJ_per_K2_per_mol_of_atoms": 1.1, "density_g_per_cm3": 13.75, "volume_Å3_per_atom": 14.95, "magnetic_order": "ferrimagnetic", "kind_of_order_is_decided_in_this_method": true, "net_moment_μB_per_formula_unit": 1.3, "formation_energy_with_spin_orbit_eV_per_atom": -0.804, "band_gap_with_spin_orbit_eV": 0.0, "states_at_fermi_level_with_spin_orbit_per_eV_per_atom": 0.47, "dimensions_of_bonding": 3, "is_polar": false, "nearest_neighbours_Å": {"Mn–Pt": 2.72, "Ti–Pt": 2.72}, "neighbours": {"Ti": "8 Pt (2 at 2.72, 4 at 2.73 and 2 at 2.75 Å), 2 Mn at 2.83 Å and 2 Ti at 2.86 Å [cuboctahedron]", "Mn1": "8 Pt at 2.73 Å and 4 Ti at 2.83 Å [cuboctahedron]", "Mn2": "8 Pt at 2.73 Å and 4 Mn at 2.82 Å [cuboctahedron]", "Mn3": "8 Pt (2 at 2.72, 4 at 2.73 and 2 at 2.76 Å) and 4 Mn (2 at 2.82 and 2 at 2.88 Å) [cuboctahedron]", "Pt1": "6 Mn (2 at 2.72 and 4 at 2.73 Å), 2 Ti at 2.72 Å and 4 Pt at 2.83 Å [cuboctahedron]", "Pt2": "5 Mn (4 at 2.73 and 1 at 2.76 Å), 3 Ti (2 at 2.73 and 1 at 2.75 Å) and 4 Pt (2 at 2.83 and 2 at 2.85 Å) [cuboctahedron]"}, "lowest_mixture_of_other_formulas": [{"formula": "MnPt", "space_group": "P4/mmm", "share_of_atoms": 0.667, "formation_energy_eV_per_atom": -0.76, "structure_is_from": "the Materials Project"}, {"formula": "TiPt", "space_group": "P2_1/m", "share_of_atoms": 0.333, "formation_energy_eV_per_atom": -1.005, "structure_is_by_analogy": true}], "energy_above_that_mixture_meV_per_atom": 20}, "structure": {"cell": {"a": 4.01, "b": 12.055, "c": 7.424}, "sites": [["Ti", "4i", 0, 0.3346, 0], ["Mn", "2a", 0, 0, 0], ["Mn", "2d", 0, 0, 0.5], ["Mn", "4j", 0, 0.3356, 0.5], ["Pt", "4l", 0, 0.5, 0.2498], ["Pt", "8n", 0, 0.166, 0.2496]], "relaxed_in": "r²SCAN", "before_relaxation": {"source": "a calculated one from the Alexandria database", "space_group": "Cmmm", "cell": {"a": 4.014, "b": 12.068, "c": 7.457}, "sites": [["Ti", "4i", 0, 0.3431, 0], ["Mn", "2a", 0, 0, 0], ["Mn", "2d", 0, 0, 0.5], ["Mn", "4j", 0, 0.3304, 0.5], ["Pt", "4l", 0, 0.5, 0.2565], ["Pt", "8n", 0, 0.167, 0.2443]]}}, "run_times": {"relaxation_and_ground_state": ["The learned potential PET-OMat, first guess at the structure, which DFT may not use (12 atoms): 8 s on 4 vCPUs (AMD EPYC).", "Our DFT code, r²SCAN single point, 2 runs (12 atoms, spin-polarised): 57 s (48 k-points) and 3.1 min (192 k-points, light settings) on 4 vCPUs (Intel Xeon).", "Our DFT code, r²SCAN relaxation, 6 runs (spin-polarised): from 23 s (12 atoms, 216 k-points, 6 steps) to 67 s (24 atoms, 120 k-points, 6 steps) on 16 vCPUs, summing to 4.5 min.", "Our DFT code, r²SCAN single point, 6 runs (12 atoms, 192 k-points, spin-polarised, light settings): 31 to 50 s each on 4 vCPUs (Intel Xeon), summing to 4.0 min.", "Our DFT code, r²SCAN single point, 17 runs (spin-polarised): from 17 s to 71 s (both of those: 24 atoms, 96 k-points, light settings) on 16 vCPUs (Intel Xeon), summing to 9.3 min.", "Our DFT code, r²SCAN single point with band energies (12 atoms, 480 k-points, bands at 204 k-points, spin-polarised): 53 s on 16 vCPUs (Intel Xeon).", "Our DFT code, r²SCAN single point with density of states (12 atoms, 96 k-points, 768-point k-mesh for the density of states, spin-polarised): 26 s on 16 vCPUs (Intel Xeon).", "Our DFT code, r²SCAN+SOC single point with density of states (12 atoms, 96 k-points, 768-point k-mesh for the density of states): 62 s on 16 vCPUs (Intel Xeon).", "Together these used 4.9 vCPU-hours."]}}